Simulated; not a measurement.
{"material": "amorphous Tb₀.₇B₀.₃O₁.₅ on GaN", "family": "amorphous insulators on GaN and silicon carbide", "design": {"channel": "GaN", "host": "Tb", "guest": "B", "share": 0.3, "nitrogen": 0}, "what": "one cell of amorphous Tb₀.₇B₀.₃O₁.₅", "formula": "Tb28B12O60", "method": "Quenched from the melt with the learned potential PET-MAD, which also gave the vibrations, and relaxed with its cell in r²SCAN (our DFT code). The gap with vibrations is from one snapshot, so its difference from the gap at rest is noisy. A gap is at Γ. It passes over one filled level for every 20 anions, and up to as many empty ones that are spread over fewer than ten atoms. The optical permittivity is from r²SCAN in VASP.", "check_against_measurements": {"summary": "Barriers for holes were compared with 18 photoemission values from three groups, mostly of simple oxides on GaN. A change of insulator within one group's values was 0.63 eV off, against 1.03 eV for predicting no change, but among the metal oxides alone it was hardly better than predicting no change. Barriers for electrons failed the same check (1.6 eV off, no better than no change), and oxynitrides, the interface's own dipole and the other properties are unchecked.", "properties": {"barrier for holes": {"bar": "missed, with an error in a change of 0.63 eV, where 0.5 was allowed and predicting no change gives 1.03", "least_change_taken_as_resolved": "0.65 eV"}}, "failed": {"barrier for electrons": "an error in a change of 1.63 eV, against a bar of 0.50 and 1.60 for predicting no change"}}, "known_limit": "Against 12 measured cases on GaN and SiC, ten of this method's conduction edges were within about 0.8 eV, as often high as low. MgO's was about 3 eV too low, and that of an oxide of Al and Ti 1.5 eV too high. So a change in the barrier for electrons between insulators was no better than predicting none. Where our DFT code holds a lanthanide's 4f shell in the core, it uses pslibrary's PAW files with an added f projector. That projector was set by agreement with VASP, so a repeat in VASP isn't wholly independent.", "caveats": ["The learned potential treated Tb as Y. DFT has Tb with its 4f shell in the core, so the edges leave out any 4f levels.", "By our own rule, a cell is partly crystallised if its cations' strongest Bragg peak is over half a perfect crystal's. Glassy ones have 0.15 to 0.4 of it, and some lie between.", "The hybrid's gaps of these glasses can miss those of real films by about 2 eV either way. Silica's is 9.9 eV against a measured 8.9 (Afanas'ev and Stesmans, 2000), and MgO's barriers on GaN are 2.3 eV for holes and 0.1 for electrons, against a measured 1.2 and 2.8 (Supardan and colleagues, 2019)."], "quench_ps": 14.1, "partly_crystallised": false, "density_g_cm3": 6.903, "optical_permittivity_zz": 3.481, "gap_ev": {"r2scan": 4.539, "hse06": 5.573, "dielectric_dependent_pbe0": 6.657, "dielectric_dependent_pbe0_with_vibrations": 6.282}, "cations": {"B": {"anions_around": 3.0, "median_bond_angstrom": 1.382}, "Tb": {"anions_around": 6.929, "median_bond_angstrom": 2.334}}, "largest_force_left_ev_angstrom": 0.557, "structure_from_learned_potential": {"lattice_angstrom": [[11.086, 0.0, 0.0], [0.0, 11.086, 0.0], [0.0, 0.0, 11.086]], "sites_fractional": [["Tb", 0.2679, 0.7625, 0.5373], ["Tb", 0.285, 0.1264, 0.1524], ["O", 0.9663, 0.1116, 0.8076], ["B", 0.6402, 0.0647, 0.6787], ["B", 0.7515, 0.2934, 0.9981], ["O", 0.0884, 0.6942, 0.9819], ["Tb", 0.3217, 0.2252, 0.6474], ["B", 0.353, 0.3145, 0.9479], ["O", 0.2273, 0.4685, 0.2734], ["O", 0.1415, 0.2976, 0.7038], ["Tb", 0.9665, 0.7141, 0.3379], ["O", 0.5305, 0.6782, 0.2005], ["Tb", 0.6379, 0.2662, 0.5193], ["B", 0.6307, 0.3964, 0.3196], ["O", 0.4208, 0.842, 0.764], ["O", 0.1833, 0.55, 0.8635], ["O", 0.9164, 0.043, 0.168], ["Tb", 0.1318, 0.3352, 0.3896], ["O", 0.706, 0.4068, 0.9789], ["O", 0.1398, 0.9025, 0.5383], ["Tb", 0.7747, 0.5617, 0.6563], ["Tb", 0.1679, 0.5117, 0.0769], ["Tb", 0.0499, 0.9333, 0.7268], ["O", 0.2593, 0.1643, 0.4641], ["O", 0.1354, 0.7416, 0.7755], ["O", 0.1928, 0.0574, 0.9937], ["O", 0.2698, 0.3993, 0.532], ["O", 0.439, 0.8401, 0.4864], ["Tb", 0.3734, 0.0036, 0.8679], ["O", 0.3327, 0.6174, 0.658], ["Tb", 0.354, 0.6874, 0.8618], ["O", 0.8796, 0.6088, 0.4925], ["B", 0.9834, 0.5485, 0.5155], ["O", 0.7, 0.6777, 0.0077], ["B", 0.9462, 0.4666, 0.8967], ["Tb", 0.5567, 0.7872, 0.6391], ["Tb", 0.9166, 0.2585, 0.6783], ["Tb", 0.1241, 0.8853, 0.0527], ["O", 0.1358, 0.1863, 0.2611], ["Tb", 0.4399, 0.5034, 0.5254], ["O", 0.5181, 0.9198, 0.1975], ["O", 0.6021, 0.6055, 0.5847], ["Tb", 0.8303, 0.4587, 0.173], ["Tb", 0.8694, 0.2052, 0.2997], ["B", 0.9317, 0.9345, 0.2213], ["Tb", 0.3642, 0.7711, 0.1867], ["O", 0.7197, 0.7152, 0.7976], ["O", 0.7421, 0.3705, 0.6743], ["O", 0.2258, 0.0601, 0.7463], ["O", 0.9709, 0.3806, 0.284], ["O", 0.7424, 0.1332, 0.6524], ["O", 0.9569, 0.5038, 0.0172], ["O", 0.7418, 0.3589, 0.3638], ["O", 0.8258, 0.6397, 0.2358], ["O", 0.7101, 0.8627, 0.3776], ["O", 0.7303, 0.2067, 0.9111], ["O", 0.9663, 0.1547, 0.4768], ["Tb", 0.6879, 0.7848, 0.1999], ["B", 0.3763, 0.1473, 0.4241], ["O", 0.9683, 0.3525, 0.8617], ["O", 0.2515, 0.3204, 0.0222], ["Tb", 0.163, 0.4902, 0.6662], ["O", 0.4891, 0.348, 0.6498], ["O", 0.4706, 0.0609, 0.0418], ["O", 0.9194, 0.5588, 0.8141], ["O", 0.9538, 0.9236, 0.3447], ["Tb", 0.8391, 0.0557, 0.9757], ["Tb", 0.8198, 0.9801, 0.5062], ["O", 0.4069, 0.1179, 0.3105], ["O", 0.5331, 0.3883, 0.3937], ["O", 0.3113, 0.6459, 0.3715], ["O", 0.0922, 0.6064, 0.4933], ["O", 0.5526, 0.1015, 0.7571], ["O", 0.3125, 0.8378, 0.9933], ["O", 0.8167, 0.257, 0.0981], ["O", 0.7072, 0.1193, 0.3948], ["O", 0.353, 0.2303, 0.8562], ["O", 0.5405, 0.6246, 0.8775], ["B", 0.1257, 0.662, 0.868], ["Tb", 0.5334, 0.5329, 0.0681], ["O", 0.9373, 0.8292, 0.1571], ["O", 0.4532, 0.3821, 0.9599], ["O", 0.2161, 0.9372, 0.2268], ["O", 0.6276, 0.4341, 0.205], ["Tb", 0.1306, 0.2029, 0.8731], ["O", 0.144, 0.66, 0.2359], ["Tb", 0.5506, 0.982, 0.3942], ["B", 0.6512, 0.6754, 0.892], ["Tb", 0.585, 0.3049, 0.8169], ["B", 0.2262, 0.5887, 0.3028], ["O", 0.3409, 0.6037, 0.0597], ["O", 0.9557, 0.8975, 0.9216], ["O", 0.986, 0.4364, 0.5691], ["O", 0.6717, 0.9642, 0.0573], ["B", 0.5541, 0.9873, 0.0951], ["O", 0.4654, 0.1437, 0.5105], ["O", 0.6319, 0.9647, 0.6041], ["Tb", 0.1248, 0.0291, 0.3916], ["Tb", 0.8878, 0.7154, 0.9412], ["O", 0.8945, 0.8723, 0.6402]]}, "structure_after_r2scan": {"lattice_angstrom": [[11.225, -0.077, 0.255], [-0.077, 11.253, -0.265], [0.255, -0.265, 10.562]], "sites_fractional": [["Tb", 0.2918, 0.7799, 0.5713], ["Tb", 0.2745, 0.1386, 0.1494], ["O", 0.9593, 0.0947, 0.7925], ["B", 0.639, 0.0632, 0.7035], ["B", 0.7595, 0.2897, 0.9999], ["O", 0.0866, 0.7055, 0.0051], ["Tb", 0.3253, 0.2211, 0.6351], ["B", 0.3356, 0.3151, 0.9524], ["O", 0.2444, 0.4748, 0.2861], ["O", 0.1338, 0.2723, 0.6804], ["Tb", 0.9946, 0.7353, 0.4059], ["O", 0.5124, 0.6885, 0.2177], ["Tb", 0.6383, 0.2654, 0.5064], ["B", 0.651, 0.4267, 0.3314], ["O", 0.4185, 0.8276, 0.7349], ["O", 0.182, 0.5626, 0.8755], ["O", 0.9335, 0.0385, 0.1426], ["Tb", 0.1393, 0.3419, 0.3958], ["O", 0.6891, 0.3899, 0.0098], ["O", 0.1369, 0.8614, 0.5007], ["Tb", 0.7655, 0.5634, 0.6681], ["Tb", 0.1616, 0.5231, 0.0981], ["Tb", 0.0421, 0.917, 0.7194], ["O", 0.2697, 0.1654, 0.4286], ["O", 0.1436, 0.752, 0.7874], ["O", 0.1924, 0.0602, 0.9771], ["O", 0.2772, 0.39, 0.5403], ["O", 0.4407, 0.8718, 0.4694], ["Tb", 0.3634, 0.9941, 0.849], ["O", 0.3204, 0.6036, 0.6703], ["Tb", 0.3682, 0.6768, 0.8623], ["O", 0.8785, 0.5812, 0.4924], ["B", 0.9781, 0.5175, 0.5107], ["O", 0.6977, 0.6463, 0.0417], ["B", 0.9576, 0.4748, 0.8866], ["Tb", 0.5756, 0.8061, 0.5969], ["Tb", 0.9045, 0.2516, 0.6786], ["Tb", 0.1221, 0.901, 0.0497], ["O", 0.1032, 0.1827, 0.2664], ["Tb", 0.4376, 0.5027, 0.5322], ["O", 0.5129, 0.9232, 0.1631], ["O", 0.6021, 0.6158, 0.5815], ["Tb", 0.8498, 0.4693, 0.1843], ["Tb", 0.8986, 0.2051, 0.2817], ["B", 0.8913, 0.9386, 0.2036], ["Tb", 0.3553, 0.7812, 0.1866], ["O", 0.7328, 0.703, 0.8317], ["O", 0.7348, 0.3753, 0.6786], ["O", 0.2207, 0.0342, 0.7143], ["O", 0.9944, 0.3931, 0.273], ["O", 0.7192, 0.143, 0.6441], ["O", 0.9605, 0.5094, 0.0136], ["O", 0.7504, 0.3593, 0.3525], ["O", 0.8895, 0.6612, 0.227], ["O", 0.6843, 0.8588, 0.4179], ["O", 0.7547, 0.2157, 0.8915], ["O", 0.9548, 0.1373, 0.4883], ["Tb", 0.6973, 0.7296, 0.2512], ["B", 0.3894, 0.1574, 0.3925], ["O", 0.9856, 0.3625, 0.8459], ["O", 0.2315, 0.3247, 0.03], ["Tb", 0.1501, 0.4793, 0.6788], ["O", 0.4929, 0.3448, 0.6492], ["O", 0.4389, 0.0673, 0.0282], ["O", 0.934, 0.5629, 0.8052], ["O", 0.9416, 0.9159, 0.3179], ["Tb", 0.8244, 0.0361, 0.9637], ["Tb", 0.8117, 0.9884, 0.5111], ["O", 0.4318, 0.1476, 0.2724], ["O", 0.5424, 0.3934, 0.38], ["O", 0.3266, 0.6389, 0.4111], ["O", 0.0876, 0.5761, 0.5035], ["O", 0.5329, 0.1036, 0.7559], ["O", 0.3084, 0.8375, 0.9883], ["O", 0.832, 0.2605, 0.0952], ["O", 0.7199, 0.1101, 0.3737], ["O", 0.3285, 0.2371, 0.8476], ["O", 0.549, 0.6034, 0.8966], ["B", 0.131, 0.6751, 0.8834], ["Tb", 0.524, 0.5251, 0.0971], ["O", 0.8116, 0.868, 0.1398], ["O", 0.441, 0.369, 0.9771], ["O", 0.2163, 0.957, 0.2232], ["O", 0.6654, 0.5239, 0.2593], ["Tb", 0.1179, 0.2006, 0.8653], ["O", 0.173, 0.6702, 0.2672], ["Tb", 0.5552, 0.9948, 0.35], ["B", 0.6574, 0.6554, 0.92], ["Tb", 0.5842, 0.3, 0.8244], ["B", 0.246, 0.5929, 0.3301], ["O", 0.341, 0.6055, 0.0657], ["O", 0.954, 0.8844, 0.9155], ["O", 0.9829, 0.4041, 0.5526], ["O", 0.6383, 0.9963, 0.994], ["B", 0.5326, 0.9977, 0.0605], ["O", 0.4694, 0.1445, 0.4871], ["O", 0.6785, 0.948, 0.6906], ["Tb", 0.1172, 0.0278, 0.3995], ["Tb", 0.8849, 0.7108, 0.9839], ["O", 0.9152, 0.8449, 0.5803]]}, "run_times": ["r²SCAN and HSE06 on the channel's crystal in our DFT code (4 atoms): 11 s on 16 vCPUs (Intel Xeon).", "melt, quench and vibrations of the glass with PET-MAD, 6 runs (100 atoms): 920 to 1,463 s each on 4 vCPUs (AMD EPYC, Intel Xeon).", "r²SCAN relaxation of the glass in our DFT code, 6 runs (100 atoms): 214 to 857 s each on 16 vCPUs (Intel Xeon).", "levels of the glass in our DFT code, once with HSE06 and twice with dielectric-dependent PBE0, 6 runs (100 atoms): 254 to 576 s each on 16 vCPUs (Intel Xeon).", "melt and quench of the insulator on the channel with PET-MAD, 10 runs (287 atoms): 824 to 1,952 s each on 16 vCPUs (AMD EPYC, Intel Xeon).", "r²SCAN relaxation of the stack in our DFT code, 10 runs (377 atoms): 427 to 1,241 s each on 16 vCPUs (Intel Xeon)."]}